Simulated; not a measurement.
{"material": "amorphous SiO₂/largely crystalline HfO₂ with an oxide layer of 75% B and 25% Pm", "family": "dipole layers between amorphous silica and largely crystalline hafnia", "design": {"dopant": "B", "codopant": "Pm", "share": 25}, "added_cations_1e14_per_cm2": {"B": 5.44, "Pm": 1.81}, "method": "Learned potentials made this structure. NEP89 quenched the two films, and PET-MAD relaxed them, and then, with every mass set to 25 u, melted the middle of the stack at 5000 K, held it at 3200 K for 4.5 ps, cooled it to 1400 K in 9 ps and then to 100 K, and relaxed it. r²SCAN in our DFT code at 500 eV (PAW, Γ point, dipole correction) then relaxed it for up to 12 steps, towards 0.12 eV/Å. Atoms tagged 0 stayed where the potentials put them, and those tagged 2 moved as one body. The undoped stacks' and crystalline oxides' values were calculated beforehand in our DFT code, with the same PAW files. A threshold shift is the vacuum step of a blank, which is the same stack with a layer of HfO₂, less this stack's. The learned potential is poor for open 4f shells, so it melted La in place of Pm, and only the DFT relaxation tells the two apart. There Pm is trivalent, with its 4f electrons held in the core, so their levels are left out of the gap.", "check_against_measurements": "This method missed its check: for six elements, differences between mean shifts were 0.32 V off, where 0.25 was allowed and predicting no change gives 0.44. That supports a large change's direction, and not its size. The other quantities are unchecked. No measured shift was compared for B. No measured shift was compared for Pm.", "limits": "There is no silicon channel, gate metal or fixed charge, and the layer was put at the interface by hand. The potentials have no explicit long-range electrostatics. PET-MAD's energies favour large dipoles more than r²SCAN's do, so it probably exaggerates differences between layers. The slab's free faces can set its gap. The melt's height is fixed by an assumed volume for each oxide, which the added thickness mostly repeats.", "note": "This is one small glass. Its step scatters from glass to glass by 0.6 to 1.2 V, depending on the layer, so only the mean of many is a prediction. A state's shares are as our DFT code divides it among the atoms, and another division would give other shares.", "caution": "Some of these results are doubtful; see the notes after them.", "zero_of_the_shifts": "The blank only adds HfO₂ to HfO₂, which should shift nothing, yet its vacuum step lies 0.26 ± 0.05 V from that of the stack with no layer, for an unknown cause. So the zero of these shifts is unsure by about that much, and those from the blank were mostly more negative than the measured ones.", "threshold_shift_of_all_cells_V": {"mean": -0.311, "standard_error": 0.077, "cells": 128, "mean_from_the_stack_with_no_layer": -0.047}, "r2SCAN": {"vacuum_step_hafnia_less_silica_eV": -1.525, "slab_gap_eV": 4.27, "highest_filled_state_shares": {"O": 0.94, "Si": 0.03, "Hf": 0.01, "B": 0.01, "Pm": 0.0}, "lowest_empty_state_shares": {"O": 0.39, "Si": 0.0, "Hf": 0.61, "B": 0.0, "Pm": 0.0}, "threshold_shift_V": 0.064, "largest_force_left_eV_per_angstrom": 0.115, "dopants": {"B": {"effective_coordination_number": 2.98, "oxygen_bond_angstrom": 1.368, "share_of_its_oxygens_on_Si": 0.62, "share_of_its_oxygens_on_Hf": 0.25}, "Pm": {"effective_coordination_number": 5.43, "oxygen_bond_angstrom": 2.383, "share_of_its_oxygens_on_Si": 0.27, "share_of_its_oxygens_on_Hf": 0.82}}, "Si_O_Si_bridges": 40, "oxygens_on_one_Si": 16, "O_O_bonds": 0}, "structure_from_the_learned_potentials": {"cell_angstrom": [10.5, 10.5, 29.0], "elements": "O Si O O O O O O O O O O O Si Si Si O O Si Si O O O O Si Si O Si Si O Si O Si O O O O Si O Si Si O O O Si O O O O O Si O O O O O O O Si O Si O Si O O Si Si Si Si O O O Hf O O Hf Hf O O O O O O O O O O O O Hf O O O Hf O Hf O O O O O O Hf O Hf O O Hf Hf Hf O O Hf O O O Hf Hf O O O O Hf O Hf Hf O Hf O Hf O Hf O O Hf Hf O O O Hf O O O Hf O B O B B O O Pm O Pm O O O O B O B O O B", "tags": "01100111000100001100110111110001100100111000001010010110000111100011001111121122222111212221111211212221112211212222112211212122112221122211121211111111111111111111", "positions_angstrom": [[9.02, 7.674, 6.172], [9.326, 1.859, 15.502], [3.359, 7.402, 10.818], [6.569, 7.898, 8.782], [5.704, 0.952, 7.824], [1.964, 0.904, 12.276], [5.556, 8.6, 11.708], [2.601, 1.752, 9.785], [7.184, 9.766, 6.234], [5.627, 4.313, 5.606], [6.888, 3.154, 7.491], [1.161, 3.114, 11.548], [9.786, 10.264, 6.132], [10.114, 6.482, 6.51], [3.222, 9.884, 6.452], [6.782, 3.162, 5.862], [10.299, 9.636, 11.644], [9.404, 0.568, 14.58], [4.653, 4.762, 6.872], [9.652, 3.538, 6.146], [5.64, 6.22, 10.541], [0.726, 7.422, 10.64], [3.261, 10.345, 8.004], [5.718, 2.572, 9.898], [4.776, 7.192, 11.577], [2.095, 6.819, 10.035], [1.972, 9.812, 10.276], [9.927, 8.075, 11.331], [9.175, 4.836, 8.768], [6.327, 1.685, 5.372], [5.993, 0.391, 6.3], [7.991, 2.015, 16.365], [1.408, 9.956, 11.819], [0.166, 2.249, 6.005], [3.303, 5.57, 6.447], [9.689, 7.334, 12.793], [5.41, 5.811, 7.838], [2.508, 6.942, 6.864], [6.802, 10.358, 14.525], [5.402, 2.54, 11.485], [7.777, 8.75, 9.445], [2.224, 7.022, 8.457], [3.272, 8.268, 6.372], [9.987, 6.098, 8.102], [8.67, 9.215, 6.662], [1.891, 0.118, 5.831], [8.695, 7.761, 10.363], [4.352, 3.371, 7.708], [5.795, 1.134, 12.227], [10.084, 5.055, 5.7], [0.534, 0.724, 6.534], [9.842, 4.46, 10.19], [1.067, 7.062, 6.153], [7.741, 8.996, 12.586], [6.3, 3.724, 12.172], [8.748, 9.251, 8.284], [8.274, 3.358, 5.291], [9.363, 3.619, 7.73], [5.638, 2.512, 8.297], [3.83, 2.828, 11.768], [6.252, 1.152, 13.819], [3.181, 4.913, 14.518], [0.685, 4.559, 11.075], [4.597, 10.316, 5.732], [0.81, 0.624, 8.164], [6.348, 6.304, 9.037], [2.429, 2.158, 11.351], [3.555, 6.461, 14.486], [2.168, 0.381, 9.054], [7.698, 5.417, 9.032], [7.161, 9.831, 10.458], [1.931, 5.221, 10.298], [8.526, 9.277, 14.383], [7.279, 9.086, 19.861], [3.86, 8.704, 20.068], [2.019, 0.78, 23.277], [2.042, 9.605, 19.518], [0.366, 6.071, 19.49], [3.768, 7.179, 23.708], [3.768, 9.986, 23.649], [7.267, 9.988, 23.657], [7.27, 1.93, 23.707], [3.769, 4.737, 23.654], [0.602, 0.514, 19.181], [9.047, 3.723, 18.054], [3.569, 6.01, 19.128], [9.009, 4.783, 21.701], [1.553, 5.4, 17.281], [9.018, 7.505, 21.893], [9.018, 0.783, 23.279], [5.517, 10.031, 21.695], [7.384, 2.357, 13.792], [0.368, 5.293, 12.484], [5.397, 10.066, 19.555], [0.269, 8.732, 20.114], [2.019, 6.031, 23.281], [8.575, 6.466, 18.248], [5.488, 1.509, 16.937], [9.008, 10.032, 21.695], [0.206, 3.571, 20.067], [7.267, 4.739, 23.662], [5.518, 4.783, 21.7], [5.52, 0.782, 23.281], [8.663, 1.348, 19.026], [5.392, 4.995, 19.563], [2.242, 8.417, 17.896], [3.768, 1.927, 23.707], [0.27, 3.368, 22.181], [0.01, 2.27, 18.458], [1.91, 4.849, 19.295], [2.016, 4.779, 21.699], [9.843, 5.679, 14.533], [3.771, 8.617, 22.178], [2.019, 2.252, 21.889], [5.519, 7.504, 21.896], [2.016, 10.028, 21.694], [4.1, 7.48, 17.78], [9.136, 5.044, 19.549], [0.266, 9.987, 23.647], [0.27, 7.179, 23.707], [9.104, 9.086, 17.861], [5.475, 9.028, 17.801], [0.269, 8.616, 22.177], [5.914, 1.45, 19.332], [7.269, 3.373, 22.184], [9.226, 10.005, 19.57], [7.27, 7.181, 23.709], [3.77, 3.368, 22.181], [1.98, 3.021, 18.254], [7.193, 2.527, 18.098], [0.27, 1.928, 23.706], [9.017, 6.033, 23.284], [5.521, 2.255, 21.895], [7.241, 3.994, 19.956], [7.379, 7.982, 17.72], [5.52, 6.032, 23.285], [9.019, 2.256, 21.893], [0.268, 4.737, 23.652], [7.886, 8.034, 15.814], [4.014, 2.29, 18.341], [3.821, 3.591, 20.021], [2.019, 7.502, 21.891], [3.494, 0.507, 19.064], [7.268, 8.622, 22.181], [4.258, 6.932, 15.902], [4.679, 1.823, 15.889], [2.096, 7.281, 14.617], [9.135, 4.479, 14.323], [1.335, 8.349, 14.163], [5.926, 6.627, 18.5], [4.42, 6.731, 13.105], [1.723, 3.755, 15.662], [9.713, 3.338, 14.77], [0.2, 7.276, 17.065], [0.147, 1.874, 16.492], [4.931, 1.732, 14.567], [1.839, 8.955, 13.016], [5.5, 3.801, 17.994], [10.146, 6.144, 13.245], [0.187, 8.628, 14.846], [7.216, 3.543, 13.159], [3.457, 2.295, 16.315], [8.021, 4.592, 13.55], [6.795, 9.184, 11.649]]}, "structure_after_r2SCAN": {"cell_angstrom": [10.5, 10.5, 29.0], "elements": "O Si O O O O O O O O O O O Si Si Si O O Si Si O O O O Si Si O Si Si O Si O Si O O O O Si O Si Si O O O Si O O O O O Si O O O O O O O Si O Si O Si O O Si Si Si Si O O O Hf O O Hf Hf O O O O O O O O O O O O Hf O O O Hf O Hf O O O O O O Hf O Hf O O Hf Hf Hf O O Hf O O O Hf Hf O O O O Hf O Hf Hf O Hf O Hf O Hf O O Hf Hf O O O Hf O O O Hf O B O B B O O Pm O Pm O O O O B O B O O B", "tags": "01100111000100001100110111110001100100111000001010010110000111100011001111121122222111212221111211212221112211212222112211212122112221122211121211111111111111111111", "positions_angstrom": [[9.02, 7.674, 6.172], [9.562, 1.871, 15.328], [3.36, 7.409, 10.811], [6.569, 7.898, 8.782], [5.704, 0.952, 7.824], [2.003, 0.903, 12.254], [5.528, 8.67, 11.61], [2.614, 1.756, 9.774], [7.184, 9.766, 6.234], [5.627, 4.313, 5.606], [6.888, 3.154, 7.491], [1.222, 3.137, 11.564], [9.786, 10.264, 6.132], [10.114, 6.482, 6.51], [3.222, 9.884, 6.452], [6.782, 3.162, 5.862], [10.32, 9.653, 11.675], [9.602, 0.606, 14.37], [4.653, 4.762, 6.872], [9.652, 3.538, 6.146], [5.65, 6.232, 10.532], [0.732, 7.445, 10.62], [3.261, 10.345, 8.004], [5.75, 2.606, 9.884], [4.797, 7.233, 11.536], [2.1, 6.824, 10.03], [1.963, 9.811, 10.261], [9.941, 8.101, 11.309], [9.175, 4.836, 8.768], [6.327, 1.685, 5.372], [5.993, 0.391, 6.3], [8.266, 1.993, 16.256], [1.44, 9.96, 11.809], [0.166, 2.249, 6.005], [3.303, 5.57, 6.447], [9.72, 7.395, 12.797], [5.41, 5.811, 7.838], [2.508, 6.942, 6.864], [6.986, 10.4, 14.468], [5.473, 2.544, 11.471], [7.779, 8.748, 9.433], [2.224, 7.022, 8.457], [3.272, 8.268, 6.372], [9.987, 6.098, 8.102], [8.67, 9.215, 6.662], [1.891, 0.118, 5.831], [8.706, 7.772, 10.355], [4.352, 3.371, 7.708], [5.97, 1.136, 12.135], [10.084, 5.055, 5.7], [0.534, 0.724, 6.534], [9.857, 4.434, 10.178], [1.067, 7.062, 6.153], [7.723, 8.994, 12.508], [6.35, 3.746, 12.154], [8.748, 9.251, 8.284], [8.274, 3.358, 5.291], [9.363, 3.619, 7.73], [5.638, 2.512, 8.297], [3.895, 2.781, 11.768], [6.36, 1.146, 13.743], [3.337, 4.934, 14.481], [0.7, 4.557, 11.06], [4.597, 10.316, 5.732], [0.81, 0.624, 8.164], [6.348, 6.304, 9.037], [2.476, 2.16, 11.342], [3.676, 6.484, 14.439], [2.168, 0.381, 9.054], [7.698, 5.417, 9.032], [7.175, 9.87, 10.399], [1.938, 5.228, 10.284], [8.678, 9.309, 14.213], [7.488, 9.27, 19.648], [4.069, 8.877, 19.818], [2.232, 0.974, 23.04], [2.239, 9.803, 19.294], [0.567, 6.252, 19.328], [3.981, 7.372, 23.472], [3.981, 10.179, 23.413], [7.48, 10.181, 23.42], [7.483, 2.123, 23.471], [3.982, 4.93, 23.418], [0.8, 0.697, 18.973], [9.253, 3.901, 17.797], [3.766, 6.175, 18.919], [9.222, 4.976, 21.464], [1.658, 5.551, 17.1], [9.23, 7.698, 21.657], [9.231, 0.976, 23.043], [5.73, 10.224, 21.459], [7.411, 2.417, 13.816], [0.363, 5.347, 12.429], [5.607, 10.249, 19.327], [0.472, 8.915, 19.874], [2.232, 6.224, 23.045], [8.818, 6.658, 18.05], [5.636, 1.714, 16.692], [9.221, 10.225, 21.458], [0.401, 3.745, 19.835], [7.48, 4.932, 23.426], [5.731, 4.976, 21.463], [5.733, 0.975, 23.044], [8.868, 1.549, 18.878], [5.594, 5.162, 19.332], [2.401, 8.575, 17.699], [3.981, 2.12, 23.47], [0.482, 3.561, 21.945], [0.19, 2.43, 18.245], [2.096, 5.027, 19.085], [2.229, 4.972, 21.462], [9.914, 5.713, 14.506], [3.984, 8.81, 21.942], [2.232, 2.446, 21.653], [5.732, 7.697, 21.659], [2.229, 10.221, 21.457], [4.288, 7.681, 17.638], [9.34, 5.209, 19.318], [0.479, 10.18, 23.41], [0.482, 7.372, 23.47], [9.297, 9.273, 17.623], [5.69, 9.207, 17.589], [0.482, 8.809, 21.94], [6.117, 1.628, 19.092], [7.482, 3.566, 21.947], [9.426, 10.184, 19.34], [7.483, 7.374, 23.473], [3.982, 3.561, 21.944], [2.157, 3.202, 18.036], [7.398, 2.687, 17.88], [0.483, 2.121, 23.469], [9.23, 6.226, 23.048], [5.734, 2.448, 21.658], [7.456, 4.167, 19.726], [7.581, 8.138, 17.518], [5.733, 6.225, 23.048], [9.232, 2.449, 21.656], [0.48, 4.93, 23.416], [8.037, 8.079, 15.627], [4.199, 2.475, 18.108], [4.021, 3.765, 19.789], [2.232, 7.695, 21.655], [3.702, 0.69, 18.843], [7.481, 8.815, 21.944], [4.412, 7.039, 15.799], [4.746, 1.907, 15.677], [2.201, 7.269, 14.559], [9.242, 4.5, 14.247], [1.457, 8.345, 14.122], [6.134, 6.805, 18.321], [4.519, 6.777, 13.065], [1.818, 3.882, 15.611], [9.895, 3.365, 14.598], [0.4, 7.465, 16.985], [0.397, 1.936, 16.296], [4.937, 1.619, 14.375], [1.922, 8.946, 12.964], [5.711, 3.982, 17.765], [10.176, 6.191, 13.225], [0.332, 8.644, 14.828], [7.266, 3.582, 13.145], [3.548, 2.419, 16.111], [8.102, 4.62, 13.514], [6.779, 9.229, 11.582]]}, "notes_on_the_results": {"known_limit": "Where our DFT code holds a lanthanide's 4f shell in the core, it uses pslibrary's PAW files with an added f projector. That projector was set by agreement with VASP, so a repeat in VASP isn't wholly independent. "}, "run_times": ["melt and quench of 2 cells with the learned potential PET-MAD, 64 runs (164 atoms): 3,337 to 7,454 s each on 4 vCPUs (AMD EPYC).", "r²SCAN relaxation in our DFT code, 128 runs (164 atoms): 127 to 736 s each on 16 vCPUs (AMD EPYC, Intel Xeon).", "HSE06 single point in our DFT code, 4 runs (164 atoms): 388 to 731 s each on 16 vCPUs (AMD EPYC, Intel Xeon)."]}